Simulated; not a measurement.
{"formula": "Mg3Rh2Si3", "space_group": "Pnma", "property": "relaxed structure and formation energy", "method": {"name": "r²SCAN", "program": "dft", "known_error": "On alloys and other crystals with few anions or none in our tests, it missed measured formation enthalpies by 0.05 eV per atom and volumes by 1.5% on average. Its competing phases and elements may have used any of our builds. Put on one zero, their energies agreed within 0.13 meV per atom in nine of ten, but about one magnetic run in fifty ended in another state."}, "notes": ["DFT took every step of the relaxation. No distortion of lower symmetry was looked for, except any that an order of spins or orbitals brings, so the crystal may be unstable against one.", "The hull is built from a list of measured and predicted phases of these elements, in the same method. Most of those were relaxed by a learned potential and then loosely by DFT, which in a few left the potential's cell as it was.", "In our tests the cohesive energies of 22 transition metals missed by 0.4 eV per atom on average, and a compound carries its elements' errors in proportion.", "The states at the Fermi level are averaged over about 0.1 eV.", "A label such as Mg1 counts that element's sites, in the structure's order.", "The formation energy is relative to hcp Mg, fcc Rh and diamond Si.", "Our list of phases has no other structure of this formula, so none was compared."], "caution": "Some of these results are doubtful; see the notes after them.", "structure": {"cell": {"a": 7.1, "b": 14.474, "c": 5.176}, "sites": [["Mg", "4c", 0.1891, 0.25, 0.1144], ["Mg", "8d", 0.029, 0.1186, 0.606], ["Rh", "8d", 0.114, 0.608, 0.8937], ["Si", "4c", 0.3404, 0.25, 0.6192], ["Si", "8d", 0.1793, 0.0326, 0.1107]], "relaxed_in": "r²SCAN", "before_relaxation": {"source": "a calculated one from the Alexandria database", "space_group": "Pnma", "cell": {"a": 7.131, "b": 14.523, "c": 5.211}, "sites": [["Mg", "4c", 0.187, 0.25, 0.1161], ["Mg", "8d", 0.0285, 0.1177, 0.6057], ["Rh", "8d", 0.1134, 0.6089, 0.894], ["Si", "4c", 0.337, 0.25, 0.6252], ["Si", "8d", 0.1815, 0.0329, 0.1067]]}}, "values": {"formation_energy_eV_per_atom": -0.511, "energy_above_hull_meV_per_atom": 86, "cohesive_energy_eV_per_atom": 4.26, "band_gap_eV": 0.0, "states_at_fermi_level_per_eV_per_atom": 0.39, "unenhanced_sommerfeld_coefficient_mJ_per_K2_per_mol_of_atoms": 0.91, "density_g_per_cm3": 4.53, "volume_Å3_per_atom": 16.62, "magnetic_order": "none", "dimensions_of_bonding": 3, "is_polar": false, "nearest_neighbours_Å": {"Rh–Si": 2.34, "Mg–Si": 2.73}, "neighbours": {"Mg1": "5 Si at 2.76 to 3.15 Å, 4 Rh (2 at 2.88 and 2 at 2.98 Å) and 6 Mg (2 at 3.28, 2 at 3.37 and 2 at 3.44 Å)", "Mg2": "7 Si at 2.73 to 3.08 Å, 3 Rh (1 at 2.77, 1 at 2.78 and 1 at 2.79 Å) and 3 Mg (1 at 3.28, 1 at 3.37 and 1 at 3.44 Å)", "Rh": "4 Si at 2.34 to 2.39 Å and 5 Mg at 2.77 to 2.98 Å", "Si1": "2 Rh at 2.39 Å (119° apart) and 7 Mg at 2.73 to 2.92 Å", "Si2": "3 Rh (1 at 2.34, 1 at 2.35 and 1 at 2.37 Å), 3 Si (2 at 2.93 and 1 at 2.95 Å) and 6 Mg at 3.00 to 3.15 Å"}, "shortest_distances_of_other_pairs_Å": {"Rh–Rh": 3.69}, "lowest_mixture_of_other_formulas": [{"formula": "MgRhSi", "space_group": "Pnma", "share_of_atoms": 0.75, "formation_energy_eV_per_atom": -0.745, "structure_is_from": "OQMD"}, {"formula": "Mg2Si", "space_group": "Fm-3m", "share_of_atoms": 0.188, "formation_energy_eV_per_atom": -0.204, "structure_is_from": "the Materials Project"}, {"formula": "Si", "share_of_atoms": 0.062}], "energy_above_that_mixture_meV_per_atom": 86, "lower_form_from_a_second_start": {"space_group": "Pnma", "cell": {"a": 7.531, "b": 13.783, "c": 5.172}, "sites": [["Mg", "4c", 0.2156, 0.25, 0.1115], ["Mg", "8d", 0.0513, 0.1177, 0.5989], ["Rh", "8d", 0.0857, 0.5965, 0.911], ["Si", "4c", 0.3658, 0.25, 0.6112], ["Si", "8d", 0.2029, 0.0415, 0.1234]]}}, "notes_on_the_results": {"notes": ["Started from a learned potential's guess instead, DFT relaxes the crystal into another form, with space group Pnma and 16.78 Å³ per atom, which is 11 meV per atom lower, and which the energy above the hull doesn't count.", "Neighbours in that form: Mg1 has 5 Si (2 at 2.82 and 3 at 2.88 Å), 4 Rh (2 at 3.02 and 2 at 3.11 Å) and 6 Mg (2 at 3.30, 2 at 3.35 and 2 at 3.45 Å). Mg2 has 7 Si at 2.74 to 3.25 Å, 3 Rh (1 at 2.75, 1 at 2.85 and 1 at 2.92 Å) and 4 Mg at 3.30 to 3.49 Å [1 more Rh at 3.37 Å]. Rh has 4 Si (2 at 2.31, 1 at 2.37 and 1 at 2.38 Å), 5 Mg at 2.75 to 3.11 Å and 1 Rh at 3.10 Å. Si1 has 2 Rh at 2.38 Å (125° apart) and 7 Mg at 2.74 to 2.99 Å. Si2 has 3 Rh (2 at 2.31 and 1 at 2.37 Å), 6 Mg at 2.87 to 3.25 Å and 2 Si at 2.92 Å.", "The other values and the later notes are of the crystal, and not of that form.", "No lower state came from starting with parallel or opposed spins."]}, "run_times": {"relaxation_and_ground_state": ["The learned potential PET-MAD, first guess at the structure, which DFT may not use (32 atoms): 16 s on 4 vCPUs (AMD EPYC).", "r²SCAN single point, 23 runs: from 8 s (32 atoms, 24 k-points, spin-polarised) to 62 s (64 atoms, 32 k-points, spin-polarised, light settings) on 16 vCPUs, summing to 11 min.", "r²SCAN relaxation, 3 runs (32 atoms): from 21 s (36 k-points, 4 steps) to 42 s (80 k-points, 4 steps) on 16 vCPUs (Intel Xeon), summing to 1.7 min.", "r²SCAN single point with band energies (32 atoms, 80 k-points, bands at 118 k-points): 48 s on 16 vCPUs (Intel Xeon).", "Together these used 3.7 vCPU-hours."]}}